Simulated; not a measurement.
{"material": "amorphous SiO₂/largely crystalline HfO₂ with an oxide layer of 75% V and 25% Ca", "family": "dipole layers between amorphous silica and largely crystalline hafnia", "design": {"dopant": "Ca", "codopant": "V", "share": 75}, "added_cations_1e14_per_cm2": {"Ca": 1.81, "V": 5.44}, "method": "Learned potentials made this structure. NEP89 quenched the two films, and PET-MAD relaxed them, and then, with every mass set to 25 u, melted the middle of the stack at 5000 K, held it at 3200 K for 4.5 ps, cooled it to 1400 K in 9 ps and then to 100 K, and relaxed it. r²SCAN at 500 eV (PAW, Γ point, dipole correction) then relaxed it for up to 12 steps, towards 0.12 eV/Å. Atoms tagged 0 stayed where the potentials put them, and those tagged 2 moved as one body. The undoped stacks' and crystalline oxides' values were calculated beforehand in the DFT code, with the same PAW files. A threshold shift is the vacuum step of a blank, which is the same stack with a layer of HfO₂, less this stack's.", "check_against_measurements": "This method missed its check: for six elements, differences between mean shifts were 0.32 V off, where 0.25 was allowed and predicting no change gives 0.44. That supports a large change's direction, and not its size. The other quantities are unchecked. No measured shift was compared for Ca. No measured shift was compared for V.", "limits": "There is no silicon channel, gate metal or fixed charge, and the layer was put at the interface by hand. The potentials have no explicit long-range electrostatics. PET-MAD's energies favour large dipoles more than r²SCAN's do, so it probably exaggerates differences between layers. The slab's free faces can set its gap. The melt's height is fixed by an assumed volume for each oxide, which the added thickness mostly repeats.", "note": "This is one small glass. Its step scatters from glass to glass by 0.6 to 1.2 V, depending on the layer, so only the mean of many is a prediction. A state's shares are as the DFT code divides it among the atoms, and another division would give other shares.", "zero_of_the_shifts": "The blank only adds HfO₂ to HfO₂, which should shift nothing, yet its vacuum step lies 0.26 ± 0.05 V from that of the stack with no layer, for an unknown cause. So the zero of these shifts is unsure by about that much, and those from the blank were mostly more negative than the measured ones.", "threshold_shift_of_all_cells_V": {"mean": -0.392, "standard_error": 0.072, "cells": 125, "mean_from_the_stack_with_no_layer": -0.116}, "r2SCAN": {"vacuum_step_hafnia_less_silica_eV": -1.019, "slab_gap_eV": 2.098, "highest_filled_state_shares": {"O": 0.95, "Si": 0.0, "Hf": 0.02, "V": 0.02, "Ca": 0.0}, "lowest_empty_state_shares": {"O": 0.23, "Si": 0.0, "Hf": 0.03, "V": 0.74, "Ca": 0.0}, "threshold_shift_V": -0.671, "largest_force_left_eV_per_angstrom": 0.115, "dopants": {"Ca": {"effective_coordination_number": 5.6, "oxygen_bond_angstrom": 2.401, "share_of_its_oxygens_on_Si": 0.2, "share_of_its_oxygens_on_Hf": 0.4}, "V": {"effective_coordination_number": 4.07, "oxygen_bond_angstrom": 1.753, "share_of_its_oxygens_on_Si": 0.04, "share_of_its_oxygens_on_Hf": 0.64}}, "Si_O_Si_bridges": 47, "oxygens_on_one_Si": 2, "O_O_bonds": 0}, "structure_from_the_learned_potentials": {"cell_angstrom": [10.5, 10.5, 30.0], "elements": "O O O O O O O O O Si O O Si Si O Si Si Si O O O O O O O Si O O O O O Si O O O O O O O O O O Si Si Si O Si O O O Si O O O Si Si O O Si Si Si O Si O Si Si O O Si O Si Si O Hf O O O O O O O Hf Hf O O O Hf Hf O Hf O O O Hf Hf O Hf O O O Hf O O O O O O Hf O O O O Hf O O Hf O Hf Hf O O O O Hf O Hf O O O O O Hf O Hf Hf O Hf Hf O Hf O Hf O O O V O O Ca O O O V O O Ca V V V V O O O O O O O O O", "tags": "1001000100101011101011011101100011011110001100100000001011101111101100002221211212211121211222111111121212112122211111221221121112222212212221221111111111111111111111111", "positions_angstrom": [[2.44, 2.622, 10.421], [7.977, 2.748, 7.077], [0.426, 9.484, 7.659], [2.971, 9.303, 12.805], [2.584, 2.646, 5.95], [4.185, 0.449, 6.411], [9.515, 9.741, 5.473], [1.691, 4.21, 12.292], [2.039, 4.202, 7.976], [7.746, 1.691, 8.273], [1.286, 10.397, 14.623], [6.371, 1.012, 7.816], [3.251, 1.849, 9.264], [0.568, 9.525, 6.033], [5.772, 4.545, 13.467], [5.086, 4.348, 9.391], [1.424, 5.714, 11.68], [9.56, 9.828, 8.447], [6.244, 10.339, 10.643], [1.297, 8.131, 5.536], [8.474, 6.218, 10.327], [3.906, 0.523, 9.916], [8.597, 4.931, 5.836], [8.758, 8.311, 12.123], [7.522, 2.054, 9.848], [2.441, 2.768, 12.047], [0.085, 3.268, 6.448], [7.648, 6.202, 12.799], [5.115, 4.264, 10.999], [8.351, 9.051, 7.692], [9.152, 0.88, 8.277], [5.559, 10.349, 7.069], [3.913, 2.806, 12.74], [10.392, 6.169, 12.086], [2.138, 6.81, 7.711], [0.394, 9.801, 12.232], [9.682, 9.405, 9.973], [6.4, 2.175, 12.177], [1.836, 1.384, 12.607], [9.245, 4.48, 8.42], [2.243, 1.184, 8.102], [7.773, 6.522, 7.787], [8.861, 6.68, 11.832], [3.72, 7.948, 12.184], [9.147, 3.828, 6.911], [1.614, 5.299, 5.653], [5.345, 3.436, 12.357], [8.038, 7.598, 5.45], [1.598, 0.23, 5.7], [6.657, 4.666, 9.046], [1.607, 3.85, 6.458], [4.051, 5.562, 8.969], [10.165, 6.702, 6.816], [6.602, 9.758, 5.929], [7.119, 1.128, 11.135], [1.216, 6.734, 6.376], [3.286, 4.665, 16.226], [2.55, 6.808, 12.125], [4.907, 9.75, 9.882], [2.69, 1.112, 6.533], [6.15, 6.138, 13.507], [1.559, 5.678, 10.06], [9.467, 9.669, 11.54], [4.284, 8.504, 10.724], [1.687, 10.322, 13.077], [8.066, 5.465, 8.967], [4.454, 2.922, 8.816], [8.456, 0.434, 11.815], [8.619, 6.443, 6.414], [5.19, 9.317, 8.301], [2.451, 5.576, 8.724], [8.099, 9.102, 6.08], [5.516, 3.876, 22.733], [4.047, 7.377, 24.12], [2.751, 2.13, 24.495], [4.254, 5.592, 20.774], [5.193, 9.126, 24.546], [10.252, 1.464, 17.062], [7.599, 10.099, 18.648], [8.046, 3.878, 22.543], [7.483, 1.915, 17.71], [6.633, 5.626, 23.023], [1.382, 2.129, 23.02], [9.472, 2.114, 20.619], [9.868, 3.887, 18.897], [6.468, 6.698, 15.009], [1.383, 9.128, 23.018], [0.409, 5.702, 19.049], [10.444, 2.126, 24.547], [3.22, 0.419, 20.347], [6.917, 9.078, 20.861], [2.752, 9.131, 24.492], [2.75, 5.632, 24.494], [4.046, 0.376, 24.123], [8.402, 3.86, 20.413], [3.538, 10.223, 16.255], [3.024, 3.93, 20.453], [9.841, 0.321, 19.035], [4.709, 7.249, 19.17], [1.646, 5.54, 20.817], [5.782, 9.061, 19.058], [2.796, 7.378, 22.535], [1.745, 9.203, 20.903], [5.191, 5.626, 24.545], [7.087, 7.078, 18.809], [8.001, 5.629, 24.499], [4.202, 2.211, 20.526], [5.674, 2.435, 19.052], [0.266, 3.879, 22.733], [4.838, 2.55, 17.123], [0.267, 7.379, 22.732], [10.445, 9.128, 24.546], [9.297, 7.378, 24.125], [0.496, 9.115, 17.15], [6.948, 1.988, 20.737], [1.61, 0.329, 16.497], [9.504, 9.08, 20.795], [0.494, 9.062, 19.311], [4.045, 3.876, 24.123], [8.047, 0.378, 22.541], [1.911, 3.818, 18.695], [8.003, 2.13, 24.5], [8.048, 7.377, 22.541], [0.417, 2.16, 19.133], [1.668, 2.154, 20.805], [6.634, 2.128, 23.025], [4.211, 9.177, 20.511], [5.628, 5.699, 17.529], [6.799, 5.81, 20.895], [2.796, 0.378, 22.537], [5.518, 0.378, 22.733], [9.299, 0.377, 24.124], [0.268, 0.378, 22.729], [1.382, 5.63, 23.019], [3.146, 7.388, 20.479], [5.193, 2.127, 24.55], [6.634, 9.128, 23.023], [8.353, 0.278, 20.479], [5.52, 7.377, 22.732], [9.296, 3.877, 24.127], [8.002, 9.13, 24.498], [8.328, 7.366, 20.422], [2.794, 3.878, 22.539], [10.444, 5.628, 24.548], [10.159, 7.807, 14.875], [4.516, 8.853, 15.673], [1.901, 0.378, 18.764], [6.871, 4.122, 19.162], [7.828, 8.678, 14.579], [9.783, 7.442, 18.934], [8.344, 7.791, 16.643], [9.423, 5.636, 20.609], [7.04, 6.412, 16.806], [5.061, 7.154, 12.79], [1.806, 7.388, 19.028], [5.784, 0.801, 16.162], [10.114, 7.627, 16.487], [8.628, 0.71, 17.411], [3.282, 3.467, 17.233], [5.62, 5.69, 19.388], [8.012, 5.178, 16.74], [2.247, 2.242, 16.548], [8.117, 0.051, 15.968], [5.613, 8.686, 17.066], [4.403, 4.14, 18.921], [4.978, 0.439, 18.886], [5.639, 9.575, 14.556], [3.652, 7.596, 15.193], [0.313, 6.149, 16.985]]}, "structure_after_r2SCAN": {"cell_angstrom": [10.5, 10.5, 30.0], "elements": "O O O O O O O O O Si O O Si Si O Si Si Si O O O O O O O Si O O O O O Si O O O O O O O O O O Si Si Si O Si O O O Si O O O Si Si O O Si Si Si O Si O Si Si O O Si O Si Si O Hf O O O O O O O Hf Hf O O O Hf Hf O Hf O O O Hf Hf O Hf O O O Hf O O O O O O Hf O O O O Hf O O Hf O Hf Hf O O O O Hf O Hf O O O O O Hf O Hf Hf O Hf Hf O Hf O Hf O O O V O O Ca O O O V O O Ca V V V V O O O O O O O O O", "tags": "1001000100101011101011011101100011011110001100100000001011101111101100002221211212211121211222111111121212112122211111221221121112222212212221221111111111111111111111111", "positions_angstrom": [[2.463, 2.617, 10.411], [7.977, 2.748, 7.077], [0.426, 9.484, 7.659], [2.99, 9.277, 12.757], [2.584, 2.646, 5.95], [4.185, 0.449, 6.411], [9.515, 9.741, 5.473], [1.694, 4.184, 12.281], [2.039, 4.202, 7.976], [7.746, 1.691, 8.273], [1.27, 10.314, 14.552], [6.371, 1.012, 7.816], [3.268, 1.848, 9.251], [0.568, 9.525, 6.033], [5.808, 4.506, 13.412], [5.083, 4.34, 9.37], [1.436, 5.687, 11.673], [9.56, 9.828, 8.447], [6.267, 10.307, 10.629], [1.297, 8.131, 5.536], [8.484, 6.214, 10.318], [3.942, 0.534, 9.905], [8.597, 4.931, 5.836], [8.781, 8.289, 12.112], [7.522, 2.044, 9.85], [2.446, 2.746, 12.034], [0.085, 3.268, 6.448], [7.679, 6.18, 12.785], [5.104, 4.215, 10.972], [8.351, 9.051, 7.692], [9.152, 0.88, 8.277], [5.559, 10.349, 7.069], [3.916, 2.789, 12.731], [10.405, 6.139, 12.068], [2.138, 6.81, 7.711], [0.425, 9.782, 12.146], [9.66, 9.368, 9.956], [6.393, 2.128, 12.164], [1.865, 1.346, 12.574], [9.245, 4.48, 8.42], [2.243, 1.184, 8.102], [7.773, 6.522, 7.787], [8.887, 6.66, 11.818], [3.734, 7.914, 12.148], [9.147, 3.828, 6.911], [1.614, 5.299, 5.653], [5.349, 3.394, 12.328], [8.038, 7.598, 5.45], [1.598, 0.23, 5.7], [6.657, 4.666, 9.046], [1.607, 3.85, 6.458], [4.051, 5.562, 8.969], [10.165, 6.702, 6.816], [6.602, 9.758, 5.929], [7.128, 1.1, 11.124], [1.216, 6.734, 6.376], [3.306, 4.55, 16.082], [2.562, 6.778, 12.104], [4.918, 9.741, 9.877], [2.69, 1.112, 6.533], [6.159, 6.097, 13.446], [1.558, 5.662, 10.055], [9.474, 9.65, 11.52], [4.289, 8.49, 10.695], [1.702, 10.281, 13.019], [8.066, 5.465, 8.967], [4.452, 2.923, 8.776], [8.464, 0.409, 11.805], [8.619, 6.443, 6.414], [5.19, 9.317, 8.301], [2.451, 5.576, 8.724], [8.099, 9.102, 6.08], [5.527, 3.747, 22.599], [4.057, 7.248, 23.986], [2.762, 2.001, 24.361], [4.279, 5.46, 20.642], [5.204, 8.997, 24.412], [10.261, 1.36, 16.958], [7.612, 9.96, 18.512], [8.057, 3.749, 22.409], [7.498, 1.789, 17.613], [6.644, 5.497, 22.89], [1.393, 2.001, 22.886], [9.486, 1.983, 20.486], [9.854, 3.768, 18.765], [6.438, 6.653, 14.947], [1.394, 8.999, 22.884], [0.408, 5.58, 18.925], [10.455, 1.997, 24.413], [3.233, 0.293, 20.227], [6.931, 8.95, 20.723], [2.762, 9.002, 24.359], [2.761, 5.504, 24.36], [4.057, 0.247, 23.989], [8.41, 3.727, 20.284], [3.569, 10.152, 16.142], [3.017, 3.801, 20.321], [9.839, 0.196, 18.902], [4.686, 7.135, 19.035], [1.656, 5.419, 20.681], [5.776, 8.939, 18.943], [2.807, 7.249, 22.402], [1.761, 9.08, 20.769], [5.202, 5.497, 24.412], [7.081, 6.967, 18.684], [8.012, 5.5, 24.365], [4.209, 2.097, 20.414], [5.66, 2.316, 18.938], [0.277, 3.75, 22.6], [4.842, 2.435, 17.001], [0.278, 7.25, 22.599], [10.456, 8.999, 24.412], [9.308, 7.249, 23.992], [0.501, 8.994, 17.031], [6.958, 1.852, 20.601], [1.64, 0.224, 16.417], [9.519, 8.963, 20.672], [0.495, 8.94, 19.188], [4.056, 3.747, 23.99], [8.057, 0.249, 22.407], [1.904, 3.695, 18.558], [8.013, 2.001, 24.366], [8.059, 7.248, 22.407], [0.415, 2.05, 18.997], [1.674, 2.028, 20.67], [6.644, 1.999, 22.892], [4.224, 9.052, 20.404], [5.642, 5.563, 17.428], [6.812, 5.698, 20.758], [2.807, 0.25, 22.403], [5.529, 0.249, 22.6], [9.31, 0.248, 23.99], [0.278, 0.249, 22.596], [1.392, 5.501, 22.886], [3.146, 7.268, 20.347], [5.204, 1.998, 24.416], [6.645, 8.999, 22.889], [8.352, 0.156, 20.345], [5.531, 7.248, 22.598], [9.307, 3.748, 23.993], [8.013, 9.002, 24.364], [8.342, 7.249, 20.295], [2.804, 3.749, 22.405], [10.454, 5.499, 24.414], [10.178, 7.682, 14.76], [4.533, 8.783, 15.552], [1.911, 0.24, 18.643], [6.854, 3.989, 19.062], [7.84, 8.584, 14.494], [9.782, 7.322, 18.8], [8.37, 7.672, 16.531], [9.426, 5.511, 20.476], [7.057, 6.317, 16.712], [5.086, 7.097, 12.703], [1.804, 7.267, 18.901], [5.834, 0.722, 16.05], [10.14, 7.499, 16.373], [8.644, 0.589, 17.3], [3.292, 3.365, 17.106], [5.623, 5.577, 19.263], [8.014, 5.078, 16.581], [2.244, 2.137, 16.446], [8.133, -0.056, 15.847], [5.623, 8.579, 16.943], [4.374, 4.014, 18.78], [4.973, 0.315, 18.773], [5.657, 9.501, 14.439], [3.639, 7.555, 15.049], [0.333, 6.015, 16.862]]}, "run_times": ["melt and quench of 2 cells with the learned potential PET-MAD, 64 runs (169 atoms): 3,159 to 12,857 s each on 4 vCPUs (AMD EPYC, Intel Xeon).", "r²SCAN relaxation, 128 runs (169 atoms): 112 to 1,063 s each on 16 vCPUs (AMD EPYC, Intel Xeon).", "HSE06 single point, 4 runs (169 atoms): 953 to 1,256 s each on 16 vCPUs (AMD EPYC, Intel Xeon)."]}